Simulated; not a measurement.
{"formula": "Ba2ZnWO6", "space_group": "Fm-3m", "property": "an insulator's gap by self-consistent GW, with excitons in the screening", "method": {"name": "QSGW with the vertex, starting from the crystal as relaxed in r²SCAN", "program": "VASP 6.6.1; our DFT code", "as_run": ["QSGW with the vertex, by VASP on top of our DFT code's G₀W₀, on the structure that r²SCAN relaxed in our DFT code, without spin–orbit coupling or phonons. Starting from HSE06, the levels and orbitals are iterated in both G and the screening, first plainly and then with the attraction between electrons and holes in the screening."], "by_quantity": ["band gap, least direct gap: QSGW with the vertex"], "in_general": "Quasiparticle self-consistent GW, with a vertex that adds the attraction between electrons and holes to its screening, and so removes most of plain QSGW's excess. A like method missed measured gaps by 0.3 eV on average over 101 crystals (Großmann and colleagues, 2025). Spin–orbit coupling and phonons, which both narrow gaps, are left out. Our DFT code calculates the first step and VASP the further cycles. Our own scripts extrapolate the first step in plane waves and k-points, add the cycles' change, corrected for their coarse mesh, and interpolate onto denser bands.", "caveats": ["The vertex's step is from 8 k-points, with 37 filled bands and 33 empty ones. The numerical error is about ±0.26 eV, its largest part from the vertex's bands and cycles."]}, "notes": ["QSGW with the vertex, by VASP on top of our DFT code's G₀W₀, on the structure that r²SCAN relaxed in our DFT code, without spin–orbit coupling or phonons. Starting from HSE06, the levels and orbitals are iterated in both G and the screening, first plainly and then with the attraction between electrons and holes in the screening.", "The attraction between electrons and holes makes the electrons screen more strongly, and that is what narrows the gap.", "Spin–orbit coupling on W can narrow the gap by tenths of an eV or more where its p or d states form a band edge, above all a degenerate one."], "values": {"band_gap_by_QSGW_with_the_vertex_in_eV": 5.46, "least_direct_gap_by_QSGW_with_the_vertex_in_eV": 5.51}, "structure": {"cell": {"a": 8.126}, "sites": [["Ba", "8c", 0.25, 0.25, 0.25], ["Zn", "4a", 0, 0, 0], ["W", "4b", 0.5, 0.5, 0.5], ["O", "24e", 0.2627, 0, 0]], "relaxed_in": "r²SCAN", "starting_structure": "a calculated one from the Materials Project"}, "notes_on_the_results": {"notes": ["Band gap by QSGW with the vertex: 5.46 eV, indirect, from Γ to X. The least direct gap is 5.51 eV, at X. Other k-points, in another valley or along a flat band, lie so near an edge in energy that whether the gap is direct is too close to tell. In r²SCAN the valence-band top lies elsewhere, at a point near k = (0.44, 0.44, 0.05). Here k is in the reciprocal axes of the conventional cell.", "Between the two edge states HSE06 gives a gap of 4.51 eV, one step of GW from it gives 5.12, QSGW gives 5.83 and QSGW with the vertex gives 5.46."], "on_the_method": {"uncertainty_of_the_calculation": {"band gap": "0.26 eV"}}}, "run_times": {"this_calculation": ["Our DFT code, G₀W₀@HSE06 quasiparticle energies with their ground state, 2 runs (10 atoms, 346 bands, 100 eV screening cutoff): 97 s (16 k-points) and 7.6 min (4×4×4 k-mesh) on 4 vCPUs.", "Our DFT code, G₀W₀@r²SCAN quasiparticle energies with their ground state, 3 runs (10 atoms, 4 k-points): from 21 s (346 bands, 100 eV screening cutoff) to 4.8 min (1,329 bands, 260 eV screening cutoff) on 4 vCPUs (Intel Xeon), summing to 6.7 min.", "Our DFT code, G₀W₀@r²SCAN quasiparticle energies with their ground state (10 atoms, 4 k-points, 2,489 bands, 400 eV screening cutoff): 4.9 min on 16 vCPUs (Intel Xeon).", "Our DFT code, r²SCAN single point with band energies (10 atoms, 4×4×4 k-mesh, bands at 4 k-points): 4 s on 4 vCPUs (Intel Xeon)."]}}